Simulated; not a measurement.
{"formula": "Cu3In3SiSe8", "space_group": "P-4", "property": "surface energy and band edges", "of": {"face": "(1 0 0)", "termination": "half a plane of CuIn2, with 2 Se at 1.40 Å beneath it as cut"}, "method": {"name": "r²SCAN+rVV10 on a slab, with HSE06 for the band edges that are marked so", "program": "dft", "known_error": "In our tests on ten faces, ionisation energies were on average 0.4 eV off in HSE06 and 0.8 in r²SCAN, and up to 1.1 and 1.7 too low (MgO), and seven faces' affinities 0.3 and 0.4 eV off on average, and up to 0.9 and 1.2; the surface energy is untested."}, "notes": ["The cut leaves half of one plane on each side, and a face that ends in a whole plane can have very different values.", "The cut breaks 6.3 In–Se (2.60 to 2.61 Å) and 3.2 Cu–Se (2.40 to 2.41 Å) bonds per nm², for the two new faces together.", "The slab is bare and stoichiometric. A learned potential (PET-OMat) chose its cut and starting positions, from which r²SCAN+rVV10 relaxed it, with its middle held. A reconstruction may have been missed.", "The remaining notes are on the crystal's structure and ground state.", "r²SCAN+rVV10 puts Cu's and Ag's filled d levels too high, so such a compound's gap is typically 0.6 to 1.1 eV too narrow, and can close."], "caution": "Some of these results are doubtful; see the notes after them.", "structure": {"cell": {"a": 5.76, "c": 10.985}, "sites": [["Cu", "1a", 0, 0, 0], ["Cu", "2g", 0, 0.5, 0.2668], ["In", "1c", 0.5, 0.5, 0], ["In", "2g", 0, 0.5, 0.7353], ["Si", "1b", 0, 0, 0.5], ["Se", "4h", 0.2211, 0.2524, 0.1327], ["Se", "4h", 0.2316, 0.7394, 0.3986]], "relaxed_in": "r²SCAN+rVV10", "starting_structure": "a calculated one from the Materials Project", "slab": {"atoms": 90, "thickness_A": 17.3, "surface_cell": {"a": 5.76, "b": 21.97, "gamma": 90.0}}}, "values": {"surface_energy_J_per_m2": 0.68, "ionisation_energy_eV": 5.34, "electron_affinity_eV": 4.65, "ionisation_energy_hse06_eV": 5.84, "electron_affinity_hse06_eV": 4.41, "gap_at_face_eV": 0.69, "tensile_surface_stress_averaged_over_directions_N_per_m": 0.3, "outer_atoms_move_out_from_slab_middle_A": {"Cu": -1.16, "In": {"least": -1.9, "greatest": -1.46}}}, "ground_state": {"method": "r²SCAN+rVV10", "program": "dft", "energy_above_hull_meV_per_atom": 6, "magnetic_order": "none"}, "notes_on_the_results": {"notes": ["Relaxing forms new Cu–Cu bonds of 2.61 Å.", "It moves In atoms by up to 2.0 Å, so the values are of a face that has rearranged, and may no longer end as it was cut."]}, "run_times": {"this_property": ["The learned potential PET-OMat, first guess at the structure, which DFT may not use (15 atoms): 12 s on 4 vCPUs (AMD EPYC).", "The learned potential PET-OMat, screening and relaxations of candidate slabs, 4 runs (at most 128 atoms): from 2.0 min (1 face) to 11 min (13 faces) on 16 vCPUs, summing to 20 min.", "r²SCAN+rVV10 single point, 28 runs: from 27 s (45 atoms, 4 k-points, cell with vacuum) to 22 min (120 atoms, 25 k-points, cell with vacuum) on 16 vCPUs, summing to 2.0 h.", "r²SCAN+rVV10 single point, 3 runs (15 atoms): from 71 s (108 k-points) to 87 s (90 k-points) on 4 vCPUs (Intel Xeon), summing to 4.1 min.", "r²SCAN+rVV10 relaxation in a fixed cell, 10 runs (cell with vacuum): from 83 s (45 atoms, 8 k-points, 5 steps) to 9.8 min (75 atoms, 21 k-points, 6 steps) on 16 vCPUs, summing to 52 min.", "r²SCAN+rVV10 single point with band energies, 4 runs (cell with vacuum): from 3.9 min (90 atoms, 10 k-points, bands at 13 k-points) to 14 min (75 atoms, 40 k-points, bands at 22 k-points) on 16 vCPUs, summing to 39 min.", "r²SCAN+rVV10 single point with band energies (15 atoms, 75 k-points, bands at 1 k-point): 32 s on 4 vCPUs (Intel Xeon).", "HSE06 single point, 5 runs: from 72 s (15 atoms, 75 k-points) to 19 min (45 atoms, 8 k-points, cell with vacuum) on 16 vCPUs, summing to 40 min.", "Together these used 72 vCPU-hours.", "These runs were for 6 cuts of its faces together."]}}